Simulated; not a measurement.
{"formula": "Au3GaSi", "space_group": "Cmcm", "property": "optical response and colour of a metal", "method": {"name": "r²SCAN", "program": "dft", "known_error": "In our tests on 21 metals, its reflectance near 633 nm missed the measured one by 4 percentage points in the median, but by 19 to 28 in copper, TiN and AuAl₂, and in an earlier test by 38 in VN."}, "notes": ["The spectrum is that of independent particles, without local fields or spin–orbit coupling. The free electrons' damping isn't calculated, but taken as 0.1 eV. The transitions between bands are smeared by 0.1 eV, and their lifetimes, which would smooth peaks and dips, are left out.", "A reflectance is a flat surface's at normal incidence, and the colour is that of its mirror reflection in daylight. They and ε are means over polarisations. The film is free-standing and has that mean ε, and the sunlight is AM1.5G. The sphere is far smaller than the wavelength, and a value for a range is a mean over photon energy.", "r²SCAN puts the filled d bands of Au too high, so any transitions from them begin too low, in a true metal by some tenths of an eV.", "The lowest plasmon is taken as the first energy at which ε₁ rises through zero with an ε₂ under 2, or under 5 if that zero is sharp. The strongest peak of energy loss can lie far higher. Over 8 eV ε₁ often grazes zero, so the plasmon can be many eV wide, and another zero could have counted. Its energy hasn't been tested against measurement."], "values": {"unscreened_plasma_energy_of_free_electrons_eV": 4.12, "least_unscreened_plasma_energy_over_polarisations_eV": 3.11, "polarisation_of_plasmon_and_onset": "along c", "lowest_plasmon_eV": 9.19, "interband_onset_eV": null, "reflectance_percent": {"450 nm": 49, "550 nm": 48, "633 nm": 52, "650 nm": 53}, "permittivity_at_633_nm": {"ε1": -0.97, "ε2": 13}, "interband_ε2": {"0.5 eV": 34, "0.75 eV": 27, "1 eV": 19, "1.25 eV": 22, "1.5 eV": 17, "2 eV": 13, "3 eV": 8.6, "5 eV": 5.8}, "plasmonic_quality_−ε1/ε2_at_633_nm": 0.07, "colour_CIELAB": {"L*": 75, "a*": 2, "b*": 1, "C*": 2}, "sunlight_absorbed_by_an_opaque_piece_percent": 45, "daylight_through_a_10_nm_film_percent": 33, "width_of_hyperbolic_range_eV": 0.0, "absorption_of_a_small_sphere_in_water_um2_per_um3": {"400 to 700 nm": 22, "700 to 1350 nm": 6.6}, "mean_interband_ε2_from_800_to_2500_nm": 23}, "structure": {"cell": {"a": 7.049, "b": 16.037, "c": 4.358}, "sites": [["Au", "4c", 0, 0.0509, 0.25], ["Au", "8g", 0.1926, 0.3225, 0.25], ["Ga", "4c", 0, 0.7204, 0.25], ["Si", "4c", 0, 0.8872, 0.25]], "relaxed_in": "r²SCAN", "starting_structure": "a calculated one from the Alexandria database"}, "ground_state": {"method": "r²SCAN", "program": "dft", "energy_above_hull_meV_per_atom": 123, "magnetic_order": "none"}, "notes_on_the_results": {"notes": ["The free electrons' plasma energy is 4.12 eV (3.6 along a, 3.1 along b and 5.4 along c). The plasmon is given for light polarised along c, where the crystal conducts best. That polarisation's ε₁ first rises through zero at 3.96 eV, but with an ε₂ of 4.8 that is too damped to count as a plasmon. With such a loss a zero counts only if its width is under a fifth of its energy, and this one's width is 1.44 eV. The lowest zero that is sharp, or has little loss, is the plasmon at 9.19 eV.", "For light polarised along c, the ε₂ of the transitions between bands is already over 1 at 0.3 eV, the lowest energy that is looked at, so no onset is given. A clear window, in which it stays under 1 just above the plasmon, is looked for only where the plasmon lies under 5 eV.", "At 633 nm, by axis, ε is 6.1 + 15i along a, −2.1 + 15i along b and −6.9 + 9.5i along c. Depending on the polarisation, it reflects 43% along a, 52% along b and 61% along c, a contrast of 17 points by the unrounded values.", "The absorption of a small sphere of it in water has no strong, clear peak between 0.5 and 5 eV, but rises to 81 μm² per μm³ by 5 eV. The sphere's plasmon needs ε₁ near −3.5 and a small ε₂.", "From 0.82 eV to 4.98 eV, ε₁ is negative for one polarisation and positive for another, and that is the widest of several such stretches. But to count as hyperbolic it has to be larger in size than ε₂ in both, and no such range is 0.05 eV wide. Within that stretch it comes nearest at 1.92 eV, where ε is 5.9 + 14i along a, −1.9 + 16i along b and −7.5 + 9.7i along c."]}, "run_times": {"this_property": ["r²SCAN single point with independent-particle optics (10 atoms, 240 k-points, 60-point k-mesh for the optics, 145 bands, k·p interpolation between the k-points): 1.9 min on 4 vCPUs (Intel Xeon)."]}}